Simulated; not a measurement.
{"formula": "LiCdNbO4", "space_group": "Cmcm", "property": "spin–orbit splittings at the band edges", "method": {"name": "r²SCAN with spin–orbit coupling", "program": "dft", "known_error": "In our tests on 11 semiconductors with no atom heavier than tellurium, r²SCAN's split-off energies were typically 5% under the measured ones (in Carrier and Wei, arXiv:cond-mat/0403409), while its gaps are usually too narrow, and its spin splittings have had only one test against measurement (Sakano et al., arXiv:1205.3005)."}, "notes": ["The bands, and so the gap, were made self-consistent with spin–orbit coupling, with no atom moved.", "The crystal has an inversion, which with time reversal keeps every level twofold, so no band's spins are split.", "Coordinates of k are in the reciprocal axes of the conventional cell.", "The remaining notes are on the crystal's structure and ground state.", "In a wide-gap oxide of Ti, V, Nb, Ta, Mo or W, the gap in r²SCAN is typically 0 to 15% below the measured edge of absorption, by our tests."], "structure": {"cell": {"a": 6.154, "b": 9.178, "c": 6.535}, "sites": [["Li", "4c", 0, 0.3378, 0.25], ["Cd", "4a", 0, 0, 0], ["Nb", "4c", 0, 0.6434, 0.25], ["O", "8f", 0, 0.2468, 0.5151], ["O", "8g", 0.2311, 0.5104, 0.25]], "relaxed_in": "r²SCAN", "starting_structure": "a calculated one from the Alexandria database"}, "values": {"r²SCAN_gap_without_the_coupling_eV": 4.04, "r²SCAN_gap_with_the_coupling_eV": 4.04, "valence_top_at": "zone-boundary point k = (0, 1, 0)", "conduction_bottom_at": "Γ", "valence_spin_splitting_meV": 0, "valence_spin_splitting_coefficient_α_eV_Å": 0, "conduction_spin_splitting_meV": 0, "conduction_spin_splitting_coefficient_α_eV_Å": 0}, "ground_state": {"method": "r²SCAN", "program": "dft", "energy_above_hull_meV_per_atom": 59, "magnetic_order": "none"}, "notes_on_the_results": {"notes": ["Without the coupling, the valence edge at the zone-boundary point k = (0, 1, 0) has three levels within 197 meV. With it, the second pair of levels there lies 50 meV lower than the first, and the third 194 meV lower. The closest fit to one threefold level has a split-off energy of under 1 meV. That doesn't count as a value, since unrelated levels can fit so small an energy by chance.", "Without the coupling, the conduction edge isn't a threefold level that lies clear of the other bands, so it gets no split-off energy."]}, "run_times": {"this_property": ["r²SCAN+SOC single point with band energies (14 atoms, 48 k-points, with a search for the band edges over many further k-points): 8 s on 16 vCPUs (Intel Xeon)."]}}